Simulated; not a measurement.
{"formula": "AgCd2AlSe4", "space_group": "I-42m", "property": "vacancy", "of": {"defect": "Se vacancy", "charge": 0}, "method": {"name": "r²SCAN+rVV10 supercell, relaxed in a fixed cell", "program": "dft", "known_error": "In 25 pure metals the vacancy's energy was 0.3 eV from the measured one on average and up to 1.1 eV off, and five vacancies other than O's in compounds with a gap were 0.2 to 1.1 eV too low; no alloy or metallic compound was checked, and of magnetic compounds only two oxides, whose O vacancies were 0.3 and 0.9 eV too high."}, "notes": ["It is in a supercell of 64 atoms that repeats every 12.1 Å.", "In the compound the chemical potential of Se is at most its element's, and wherever it is lower, the vacancy costs less by as much.", "Only the neutral defect was calculated, though in a crystal with a gap a charged one may cost less.", "The remaining notes are on the crystal's structure and ground state.", "r²SCAN+rVV10 puts Cu's and Ag's filled d levels too high, so such a compound's gap is typically 0.6 to 1.1 eV too narrow, and can close."], "structure": {"cell": {"a": 6.048, "c": 11.497}, "sites": [["Ag", "2a", 0, 0, 0], ["Cd", "4d", 0, 0.5, 0.25], ["Al", "2b", 0, 0, 0.5], ["Se", "8i", 0.2317, 0.2317, 0.3836]], "relaxed_in": "r²SCAN+rVV10", "starting_structure": "a calculated one, made by putting other elements into a structure from the Materials Project or the Crystallography Open Database and relaxing it with the learned potential PET-OMat"}, "values": {"formation_energy_with_its_atom_put_in_its_element_eV": 2.85, "the_same_with_no_atom_moved_eV": 4.15, "element_as": "trigonal Se (space group P3_121)", "change_of_net_moment_muB": 0.0}, "ground_state": {"method": "r²SCAN+rVV10", "program": "dft", "energy_above_hull_meV_per_atom": 0, "magnetic_order": "none"}, "notes_on_the_results": {"notes": ["Relaxing moves the nearest atoms: 1 Al by 0.10 Å inwards; 2 Cd by 0.50 Å inwards; 1 Ag by 1.41 Å inwards. The distances that shorten by 0.4 Å or more, to under 3.6 Å, are 2 Ag–Cd from 4.17 to 2.84 Å, 1 Ag–Al from 4.28 to 2.77 Å and 1 Cd–Cd from 4.28 to 3.44 Å.", "The crystal's gap in r²SCAN+rVV10 is 1.29 eV, and the vacancy leaves no level deep in it, and no free electrons or holes. Its filled levels lie in the valence band or near it, so any electrons that it frees lie that low, which doesn't rule out a deep donor.", "A learned potential (PET-OMat) gave DFT its first guess. It also pushed the atoms around this vacancy to look for other minima, and the lowest that it reached in that way led DFT to a higher form. From the undistorted crystal, DFT reached the same energy. Also relaxed: the same site from a pushed guess, 0.34 eV higher (its largest move is Cd's 0.80 Å and its shortest new contact is Cd–Cd at 2.94 Å)."]}, "run_times": {"this_property": ["The learned potential PET-OMat, relaxations of a supercell with a vacancy (63 atoms, 1 defect position): 49 s on 16 vCPUs (AMD EPYC).", "r²SCAN+rVV10 relaxation in a fixed cell, 2 runs (63 atoms, 9 k-points): 43 s (5 steps) and 2.0 min (6 steps) on 16 vCPUs.", "r²SCAN+rVV10 relaxation in a fixed cell, 2 runs (9 k-points): 6 s (64 atoms, 5 steps) and 9 s (63 atoms, 13 steps) on one H100 GPU.", "r²SCAN+rVV10 single point, 5 runs (63 atoms, 9 k-points): from 40 s to 2.8 min (spin-polarised) on 16 vCPUs (Intel Xeon), summing to 9.3 min.", "r²SCAN+rVV10 single point, 2 runs (63 atoms): 5 s (16 k-points) and 6 s (9 k-points, spin-polarised) on one H100 GPU.", "r²SCAN+rVV10 single point, 3 runs: from 8 s (8 atoms, 72 k-points) to 2.3 min (63 atoms, 9 k-points, spin-polarised) on 4 vCPUs, summing to 2.6 min.", "Together these used 3.6 vCPU-hours and 26 s of an H100.", "Its runs, timed or not, include those on the perfect crystal, but not any shared ones behind its element's energy."]}}